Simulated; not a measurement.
{"material": "amorphous Sb₄₈Ge₁₂Te₄₀", "nominal_atomic_percent": {"Ge": 12.0, "Sb": 48.0, "Te": 40.0}, "how_its_cells_were_made": "A learned potential (a NEP) cooled 6 melts of about 100 atoms (starting temperature 1200 K) at 0.7 to 6.3 K/ps, under 0.3 GPa, and another, PET-MAD, annealed them. VASP, in r²SCAN+rVV10 without spin, then relaxed each glass's atoms and volume at 0 K. The melts were cooled under a load, which was chosen to bring six trial glasses near their measured densities. So fast a quench leaves more disorder than a real glass has, and the composition may really crystallise or unmix.", "remarks": ["Some of these results are doubtful; see the notes after them."], "cells": 5, "density": {"method": "The volume that VASP's r²SCAN+rVV10 gave after the learned potential's quench.", "known_error": "It was about 4% under the measured density in 32 chalcogenide glasses and films.", "g_per_cm3": 5.89}, "thermal_conductivity": {"method": "Calculated by the harmonic theory of Allen and Feldman, in r²SCAN+rVV10 without spin, by our plane-wave PAW DFT code. That relaxed each cell's atoms again at its volume, to 0.003 eV/Å, and found its force constants by perturbation theory, at 300 eV and Γ. They were interpolated to 4×4×4 wavevectors, with the long-ranged forces of the Born charges. Those forces are left out in cells 1, 3, 4 and 5, where the filled and empty levels at that k-point, which may be a defect's, lie within 0.5 eV, and the levels there are smeared by 0.05 eV. A mode's diffusivity sums its couplings to the others by the heat flux, and we gave that sum's delta function a Gaussian's standard deviation of 0.28 to 0.29 meV, which is four spacings of the lower half of the modes. The modes have Bose–Einstein statistics, and the structure is frozen at every temperature. Anharmonicity, the long free paths of sound waves, any electrons' heat and a film's interfaces are left out.", "known_error": "It usually reads low, and it failed its check on changes. For about 35 chalcogenide glasses and films at room temperature, it gave a median of about 0.75 of the measured value, and 0.6 to 1.15 for eight in ten. Most bulk selenides read about 0.7, as did Ge₂Sb₂Te₅, the best-measured film, while one laboratory's films and two Te-rich glasses mostly read high. It followed the changes among bulk Ge–Ga–Se glasses, but among like tellurides it did worse than assuming none. Other temperatures are unchecked, and many such glasses soften or crystallise below 600 K.", "numerical_tests": "In tests on about ten chalcogenide cells, another k-point moved the value at 300 K by up to 4%, and the recommended 500 eV by about 1% at most. Leaving out the Born charges' forces lowered it by 2 to 6%. VASP's force constants, with our own sum, gave 7% more in one cell. Twice the atoms moved GeSe₂'s by −1 ± 3%.", "at_300_k_w_per_m_k": 0.151, "its_standard_error_over_the_cells": 0.004, "by_cell_at_300_k_w_per_m_k": {"1": 0.142, "2": 0.155, "3": 0.143, "4": 0.152, "5": 0.163}, "thermal_diffusivity_at_300_k_mm2_per_s": 0.125, "by_temperature_w_per_m_k": {"100 K": 0.142, "150 K": 0.148, "200 K": 0.15, "250 K": 0.151, "300 K": 0.151, "400 K": 0.152, "500 K": 0.152, "600 K": 0.152}}, "minimum_thermal_conductivity": {"method": "Cahill and Pohl's formula, for comparison, with the speeds of sound from Voigt's averages of VASP's r²SCAN+rVV10 elastic constants. For those a learned potential proposed how the ions follow a strain.", "known_error": "It reads high. For about 35 chalcogenides, the value at 300 K was a median 1.3 times the measured one, and 1.1 to 2.1 for eight in ten. Such cells' Young's moduli average about 14% under the measured ones, so the speeds are probably a little low.", "longitudinal_and_transverse_speeds_km_per_s": [2.36, 1.3], "at_300_k_w_per_m_k": 0.26, "at_high_temperature_w_per_m_k": 0.27}, "thermodynamics": {"method": "Our harmonic sums over the same r²SCAN+rVV10 modes of our DFT code, at constant volume.", "known_error": "They weren't checked against measurements. They leave out anharmonicity, expansion, the glass transition and the configurational entropy.", "heat_capacity_j_per_g_k": {"100 K": 0.174, "150 K": 0.192, "200 K": 0.2, "250 K": 0.204, "300 K": 0.206, "400 K": 0.208, "500 K": 0.209, "600 K": 0.21}, "vibrational_entropy_at_300_k_j_per_k_and_mole_of_atoms": 48.4, "zero_point_energy_mev_per_atom": 18.5}, "vibrations": {"method": "Our sums over the same harmonic r²SCAN+rVV10 modes and Allen–Feldman diffusivities of our DFT code, with the cells pooled. A participation ratio is 1 where all atoms share a mode's energy equally.", "known_error": "They weren't checked against measurements. In four cells of various glasses, VASP's wavenumbers agreed within about 5 cm⁻¹ (root mean square). So small a cell describes the lowest band poorly, and overstates a localised mode's participation ratio.", "columns": ["per cent of the modes", "their mean diffusivity in mm²/s", "per cent of the conductivity at 300 K", "their mean participation ratio at Γ", "per cent of the infrared intensity at Γ, by the Born charges of cell 2"], "by_wavenumber_per_cm": {"0 to 20": [2.8, 0.516, 11.7, 0.37, 0.9], "20 to 40": [11.6, 0.287, 27.4, 0.5, 6.0], "40 to 60": [17.1, 0.197, 27.5, 0.51, 12.1], "60 to 80": [15.3, 0.137, 17.1, 0.46, 10.5], "80 to 100": [8.5, 0.079, 5.4, 0.28, 9.9], "100 to 120": [6.4, 0.049, 2.5, 0.18, 15.1], "120 to 140": [8.6, 0.043, 2.9, 0.2, 13.7], "140 to 160": [14.1, 0.036, 4.0, 0.22, 17.8], "160 to 180": [7.5, 0.021, 1.2, 0.13, 6.3], "180 to 200": [3.4, 0.005, 0.1, 0.04, 5.0], "200 to 220": [3.1, 0.003, 0.1, 0.03, 2.2], "220 to 240": [1.3, 0.001, 0.0, 0.03, 0.5], "240 to 260": [0.2, 0.0, 0.0, 0.02, 0.0], "260 to 280": [0.1, 0.0, 0.0, 0.03, 0.0]}}, "notes_on_the_results": {"remarks": ["3 of the 6 melts showed Bragg peaks at first, and ended amorphous only when cooled again, faster.", "1 of the 6 melts ended with crystallites or stacked layers, and is left out."]}, "run_times": ["r²SCAN+rVV10 relaxation, perturbation theory and Allen–Feldman sums in our DFT code, 4 runs (100 atoms): 2,909 to 3,393 s each on 16 vCPUs (AMD EPYC).", "r²SCAN+rVV10 relaxation, perturbation theory with a field and Allen–Feldman sums in our DFT code (100 atoms): 3,320 s on 16 vCPUs (AMD EPYC)."]}